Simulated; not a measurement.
{"formula": "BiHfS3", "space_group": "Pnma", "property": "band gap", "method": {"name": "HSE06, without phonons or spin–orbit coupling, but for the values that name the coupling", "program": "dft", "known_error": "In our tests HSE06 closed several narrow gaps, of up to 0.3 eV, and an optical one of 0.75 eV. A zero can also be false where the real crystal has a lower symmetry."}, "notes": ["The calculation keeps the crystal's symmetry, so it could miss a gap that needs orbitals or charges to order, or atoms to pair."], "structure": {"cell": {"a": 9.417, "b": 3.619, "c": 16.26}, "sites": [["Bi", "4c", 0.2271, 0.25, 0.2401], ["Hf", "4c", 0.0801, 0.25, 0.9083], ["S", "4c", 0.016, 0.25, 0.7577], ["S", "4c", 0.1085, 0.25, 0.0666], ["S", "4c", 0.2302, 0.25, 0.4014]], "relaxed_in": "r²SCAN+rVV10", "starting_structure": "a calculated one from the Alexandria database"}, "values": {"band_gap_eV": 0.0, "band_gap_with_spin_orbit_eV": 0.0}, "ground_state": {"method": "r²SCAN+rVV10", "program": "dft", "energy_above_hull_meV_per_atom": 146, "band_gap_eV": 0.0, "band_gap_with_spin_orbit_eV": 0.0, "magnetic_order": "none"}, "notes_on_the_results": {"notes": ["When HSE06 is made self-consistent with spin–orbit coupling, there is still no gap.", "The remaining notes are on the crystal's structure and ground state.", "Spin–orbit coupling takes the ground state's density of states at the Fermi level from 0.27 to 0.34 per eV per atom."]}, "run_times": {"this_property": ["HSE06 single point with band energies (20 atoms, 32 k-points, bands at 6 k-points): 70 s on 32 vCPUs (Intel Xeon).", "r²SCAN+SOC single point with band energies (20 atoms, 48 k-points, with a search for the band edges over many further k-points): 44 s on 16 vCPUs (Intel Xeon).", "HSE06+SOC single point with band energies (20 atoms, 32 k-points, bands at 3 k-points): 39 min on 8 vCPUs (Intel Xeon).", "r²SCAN single point (20 atoms, 20 k-points): 36 s on 4 vCPUs (Intel Xeon).", "r²SCAN single point (20 atoms, 160 k-points): 25 s on 16 vCPUs (Intel Xeon).", "r²SCAN single point with band energies (20 atoms, 96 k-points, bands at 108 k-points): 26 s on 16 vCPUs (Intel Xeon).", "Together these used 6.3 vCPU-hours."]}}